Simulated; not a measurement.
{"formula": "Mg2MnTiN4", "space_group": "P2/m", "property": "electric field gradients and quadrupole couplings", "method": {"name": "r²SCAN", "program": "dft", "known_error": "In our tests on 74 crystals, none a known magnet or with a U, 83 quadrupole couplings lay typically 10% from the measured ones, but small ones can be far off, and in four salts with nearly degenerate d orbitals Fe's Mössbauer splittings were mostly 1.6 to 3 times too large."}, "notes": ["The gradients are for atoms at rest. Vzz is the tensor's principal value of largest size. A coupling is the size of eQVzz/h, for the isotope's tabulated quadrupole moment Q (Stone, IAEA, INDC(NDS)-0833, 2021). A site's number counts its element's sites in the structure's order.", "The gradients are those of the magnetic state, whose order, uneven filling of the orbitals or slight distortion can give a site a gradient or an asymmetry that the structure's symmetry forbids. Where it makes a site's atoms differ, the largest is given. An NQR line leaves out the hyperfine field of that order, which would split it.", "The remaining notes are on the crystal's structure and ground state.", "r²SCAN can choose the wrong magnetic order, or give one to a crystal that really has none."], "caution": "Some of these results are doubtful; see the notes after them.", "values": {"sites": {"Mg1": {"Vzz_1e21_V_per_m2": -0.26, "asymmetry": 0.27, "isotope": "25Mg", "quadrupole_coupling_size_MHz": 1.24, "highest_NQR_line_MHz": 0.367}, "Mg2": {"Vzz_1e21_V_per_m2": -0.23, "asymmetry": 0.33, "isotope": "25Mg", "quadrupole_coupling_size_MHz": 1.09, "highest_NQR_line_MHz": 0.32}, "Mn": {"Vzz_1e21_V_per_m2": -1.22, "asymmetry": 0.83, "Vzz_axis": "at 28° to its shortest bond (to N)", "isotope": "55Mn", "quadrupole_coupling_size_MHz": 9.74, "highest_NQR_line_MHz": 2.65}, "Ti": {"Vzz_1e21_V_per_m2": 0.64, "asymmetry": 0.43, "isotope": "49Ti", "quadrupole_coupling_size_MHz": 3.83, "highest_NQR_line_MHz": 0.805}, "N1": {"Vzz_1e21_V_per_m2": -3.55, "asymmetry": 0.18, "isotope": "14N", "quadrupole_coupling_size_MHz": 1.75, "highest_NQR_line_MHz": 1.39}, "N2": {"Vzz_1e21_V_per_m2": 3.28, "asymmetry": 0.03, "isotope": "14N", "quadrupole_coupling_size_MHz": 1.62, "highest_NQR_line_MHz": 1.23}}}, "structure": {"cell": {"a": 5.114, "b": 2.974, "c": 5.246, "beta": 109.13}, "sites": [["Mg", "1a", 0, 0, 0], ["Mg", "1e", 0.5, 0.5, 0], ["Mn", "1f", 0, 0.5, 0.5], ["Ti", "1g", 0.5, 0, 0.5], ["N", "2m", 0.2368, 0, 0.7261], ["N", "2n", 0.2538, 0.5, 0.2706]], "relaxed_in": "r²SCAN", "starting_structure": "a calculated one from the Alexandria database"}, "ground_state": {"method": "r²SCAN", "program": "dft", "energy_above_hull_meV_per_atom": 22, "magnetic_order": "antiferromagnetic"}, "notes_on_the_results": {"notes": ["By Löwdin's projections, Mn's d orbitals hold 5.24 electrons, and dxy + dx²−y² − (dxz + dyz)/2 − dz² is −0.05, with z along the axis of Vzz. These counts move charge from anions to cations, so they compare only between sites with like neighbours, and to about 0.03 electron. A positive imbalance makes Vzz more positive, but uneven p orbitals, which aren't counted, often outweigh it.", "Where the asymmetry is near 1, Vzz's sign and axis say little.", "The remaining notes are on the crystal's structure and ground state.", "Without a U, the gap in r²SCAN of a compound with moments on an open d shell can be several times too narrow."]}, "run_times": {"this_property": ["r²SCAN single point with electric field gradients (16 atoms, 240 k-points, spin-polarised): 21 s on 16 vCPUs (AMD EPYC).", "r²SCAN single point (16 atoms, 240 k-points, spin-polarised): 27 s on 16 vCPUs (AMD EPYC).", "Together these used 13 vCPU-minutes."]}}